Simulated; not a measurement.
{"formula": "Na2SiO2(OH)2·4H2O", "space_group": "P-1", "property": "point defect", "of": {"defect": "F on O's site", "site": ["O", "2i", 0.1286, 0.2398, 0.8729]}, "method": {"name": "r²SCAN+rVV10 supercell at one k-point, searched from several starting structures in PBEsol, corrected for its size, and set against HSE06's band edges", "program": "VASP 6.6.1, with our DFT code for the band edges and the permittivity, and pydefect 0.10.1 for the correction"}, "notes": ["Charges from +1 to −1 were calculated, in a supercell of 126 atoms whose images lie 9.5 Å apart. There, at one mean-value k-point, away from Γ, VASP relaxed twelve defect structures with PBEsol, and then, with r²SCAN+rVV10, the best at each charge that the defect held. A relaxation stops, often at its first step in the second functional, once it is predicted to gain under 4 meV more in the first or 8 meV in the second, and that gain is counted. One that runs out of steps may have up to 50 meV left. The size correction (after Kumagai and Oba) uses a static permittivity of 4.3 to 5.3 by axis. Of three sites it is on the one that is lowest at a charge of +1, by 0.35 and 0.51 eV in PBEsol. Its other charges were started only there, and on another site its levels may differ. Of the eight sites that O has, only three were calculated.", "Only the nearest neighbours are listed, so longer bonds may be left out.", "The remaining notes are on the crystal's structure and ground state.", "The gap in r²SCAN+rVV10 is typically 20 to 30% too narrow, by our tests."], "caution": "Some of these results are doubtful; see the notes after them.", "values": {"stable_charges": null, "transition_levels": null, "formation_energy_with_fermi_level_at_valence_band_top_eV": null, "formation_energy_with_fermi_level_in_mid_gap_eV": null}, "structure": {"cell": {"a": 6.593, "b": 7.843, "c": 8.425, "alpha": 108.71, "beta": 98.05, "gamma": 105.1}, "sites": [["Na", "2i", 0.129, 0.3133, 0.1612], ["Na", "2i", 0.3168, 0.5429, 0.6502], ["H", "2i", 0.0062, 0.8437, 0.2143], ["H", "2i", 0.0703, 0.7697, 0.5797], ["H", "2i", 0.1395, 0.1671, 0.4131], ["H", "2i", 0.1533, 0.469, 0.8915], ["H", "2i", 0.2488, 0.1908, 0.8454], ["H", "2i", 0.2821, 0.9181, 0.4399], ["H", "2i", 0.2912, 0.6869, 0.9879], ["H", "2i", 0.3846, 0.6795, 0.4051], ["H", "2i", 0.422, 0.139, 0.0422], ["H", "2i", 0.4586, 0.68, 0.2385], ["Si", "2i", 0.4699, 0.0359, 0.2667], ["O", "2i", 0.0868, 0.2745, 0.4215], ["O", "2i", 0.1286, 0.2398, 0.8729], ["O", "2i", 0.1722, 0.5959, 0.8868], ["O", "2i", 0.2598, 0.9761, 0.3511], ["O", "2i", 0.3254, 0.8167, 0.5766], ["O", "2i", 0.3847, 0.1541, 0.1551], ["O", "2i", 0.4198, 0.5964, 0.3032], ["O", "2i", 0.4876, 0.1483, 0.857]], "relaxed_in": "r²SCAN+rVV10", "starting_structure": "a calculated one from the Materials Project"}, "ground_state": {"method": "r²SCAN+rVV10", "program": "our DFT code", "energy_above_hull_meV_per_atom": 3, "magnetic_order": "none"}, "notes_on_the_results": {"notes": ["The band edges are HSE06's, by our DFT code, 6.4 eV apart. Aligned by the mean electrostatic potential, HSE06's valence-band top lies 0.78 eV below r²SCAN+rVV10's, and its conduction-band bottom 0.47 eV above r²SCAN+rVV10's, whose gap is 5.16 eV with the supercell's settings. Unless it is said below, a deep level stays put while those edges move, so its depth changes by that edge's shift.", "The defect's levels aren't settled, since at a charge of 0 a run didn't finish or didn't settle.", "The study goes on without counting those runs of the defect, so none of the numbers below is settled. As the Fermi level rises through the gap, the defect's charge goes from +1 to −1. (+1/−1) isn't settled: at a charge of 0, a state that holds its electron may be missing. Whatever that state's energy, the charges +1 and −1 cross 4.43 eV above the valence-band top and 1.98 eV below the conduction-band bottom, so the donor level is at least that deep. The charge of −1 may not be stable at all, since the state at a charge of 0 may lie lower.", "At a charge of +1, it has 3 H at 1.49 to 1.73 Å and 1 Na at 2.31 Å, where O had 3 H at 0.98 to 1.72 Å and 1 Na at 2.31 Å. At a charge of −1, it has 2 H at 1.39 to 2.08 Å and 1 Na at 2.13 Å, where O had 2 H at 0.99 Å and 1 Na at 2.31 Å (of which 1 H is now 2.63 Å away), and lies 0.8 Å off the site, and one H atom has moved 1.7 Å away from the defect's site.", "Formation energy, not settled: 1.08 eV with the Fermi level in mid-gap (−2.12 eV at the valence-band top and 0.33 eV at the conduction-band bottom), under the conditions of growth that favour the defect most, with chemical potentials, counted from the elements at 0 K, of −3.78 eV for F and −1.84 eV for O, in equilibrium with H₂ gas at 1000 K and 1 bar, solid Na₂SiO₃ from the Materials Project, solid Na₂SiO₂(OH)₂·5H₂O from the Materials Project, solid NaF from the Materials Project and solid Na₂Si₂O₅ from the Materials Project. Where the energy is below zero, the defect would form until it had moved the Fermi level. These energies put the crystal 3 meV per atom above its competing phases of other formulas, which is within the functional's error, so it is taken as level with them, which narrows the chemical potentials' range or fixes them.", "At a charge of 0 at least one starting structure didn't settle, or rearranged the whole cell, and is left out.", "These further numbers aren't settled. By r²SCAN+rVV10's own states, at +1, 0 and −1, (+1/0) lies 0.90 eV inside the conduction band."], "on_the_method": {"known_error": "Twenty donors' levels were 0.15 eV from measured ones on average, but the seven deeper than 0.1 eV were 0.4 off and the worst 1.4; formation energies were 0.5 eV off for Schottky and Frenkel pairs, nearly all in halides, and a like calculation of neutral oxygen vacancies was 0.8 eV off."}}, "run_times": {"this_property": ["Our DFT code, r²SCAN single point, 2 runs (42 atoms): 7 s (36 k-points) and 17 s (120 k-points) on 16 vCPUs (AMD EPYC).", "Our DFT code, r²SCAN single point with band energies, 2 runs (42 atoms, 36 k-points): 11 s (bands at 30 k-points) and 21 s (bands at 145 k-points) on 16 vCPUs (AMD EPYC).", "Our DFT code, HSE06 single point with band energies (42 atoms, 18 k-points, bands at 1 k-point): 1.7 min on 16 vCPUs (AMD EPYC).", "Our DFT code, r²SCAN single point with band energies (42 atoms, 60 k-points, bands at 4 k-points): 26 s on 16 vCPUs (AMD EPYC).", "Our DFT code, r²SCAN DFPT Γ-point phonons, permittivity and Born charges with their ground state (42 atoms, 36 k-points, further k-points of its own for the field's response): 87 s on 16 vCPUs (AMD EPYC).", "pydefect, finite-size charge corrections, 14 runs: 2 to 4 s each on 4 vCPUs, summing to 44 s.", "Its runs, timed or not, include those on the perfect crystal, and any on an element, but not those behind its hull of competing phases."]}}